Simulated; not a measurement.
{"material": "amorphous Al₅₇Ca₄₃ oxynitride with 13% N", "family": "silicate glasses and oxynitrides", "design": {"base": "Al", "second": "Ca", "second_percent": 43, "third": null, "third_percent": 0, "fourth": null, "fourth_percent": 0, "nitrogen": 13}, "nominal_atomic_percent": {"Al": 25.83, "Ca": 19.49, "N": 7.11, "O": 47.57}, "method": "One cell of this glass, which learned potentials quenched from the melt and DFT then relaxed. One cell's values scatter about the glass's. Springs kept the hot anions from pairing. So fast a quench leaves more disorder than a real glass has, and the composition may really crystallise or unmix. VASP then calculated the cells in r²SCAN+rVV10 at one k-point, without spin. A cell counts as relaxed if no force is over 0.15 eV/Å. A learned potential proposes how the ions follow a strain or a field, and directions in which it slides are pinned. That can leave one cell's modulus a fifth too high. The moduli are Voigt's averages, an upper bound. Neighbours are counted within 1.32 times the cation's usual distance to its three nearest anions, and their means are over the cations. The mean bond length averages each kind of bond's median. The formation energy is from the elements' crystals and molecules, whose runs had their own cutoff and k-meshes, with no correction. The electrons' responses are plain r²SCAN's. The spectrum is of independent electrons on a finer mesh, with the empty bands raised by HSE06's shift. Tauc's line is fitted where α is 30,000 to 200,000 per cm, and no gap is given where it ends well below the cells' lowest transitions. The index is at 633 nm, from ε∞ in a finite field, with that spectrum's dispersion.", "check_against_measurements": {"summary": "Against measurements on dense films and bulk glasses of oxides and oxynitrides, this method's mean error, and its root-mean-square error in a change, were: density 1% low and 5% (45 cases); Young's modulus 18% low and 21% (29 cases); index 1% high and 3% (34 cases); dielectric constant κ 3% low and 37% (76 cases); Tauc gap 13% low and 23% (31 cases, and 1 with no value). Over amorphous materials of all sorts, they were 1% high and 2% for 50 bond lengths, and 1% high and 13% for 53 coordination numbers. No formation energy or thermal conductivity was compared.", "properties": {"density": {"bar": "met", "least_change_taken_as_resolved": "12%"}, "Young's modulus": {"bar": "missed, with an error in a change of 21% (23% among films), against a bar of 11% and 64% for predicting no change", "least_change_taken_as_resolved": "26%"}, "refractive index": {"bar": "missed, with an error in a change of 4.1% among films, against a bar of 3.5% and 19% for predicting no change", "least_change_taken_as_resolved": "7%"}, "dielectric constant κ": {"bar": "missed, with an error in a change of 37% (45% among films), against a bar of 15% and 90% for predicting no change", "least_change_taken_as_resolved": "45%"}, "Tauc gap": {"bar": "missed, with an error in a change of 23%, against a bar of 9% and 39% for predicting no change", "least_change_taken_as_resolved": "26%"}, "mean bond length": {"bar": "missed, with an error in a change of 2.7% among films, against a bar of 2% and 22% for predicting no change", "least_change_taken_as_resolved": "4%"}, "mean coordination number": {"bar": "missed, with an error in a change of 13% (15% among films), against a bar of 10% and 69% for predicting no change", "least_change_taken_as_resolved": "17%"}}}, "atoms_in_the_cell": {"Al": 25, "Ca": 19, "N": 7, "O": 46}, "density_g_per_cm3": 2.978, "youngs_modulus_gpa": 111.137, "mean_coordination": 4.818, "mean_bond_length_angstrom": 2.096, "formation_energy_ev_per_atom": -2.975, "static_dielectric_constant": 10.956, "refractive_index": 1.776, "tauc_gap_ev": 4.529, "bulk_modulus_gpa": 90.377, "shear_modulus_gpa": 42.908, "electronic_dielectric_constant": 3.075, "hse06_gap_between_levels_at_gamma_ev": 3.85, "failures": [], "structure_from_the_learned_potential": {"cubic_cell_side_angstrom": 10.832, "positions_angstrom": {"Al": [[4.731, 10.668, 0.77], [5.28, 6.684, 2.524], [0.937, 4.136, 5.51], [7.566, 3.061, 8.696], [10.654, 7.432, 3.145], [2.103, 2.926, 3.059], [6.023, 6.329, 7.056], [4.937, 6.226, 4.865], [0.832, 6.648, 9.3], [4.453, 0.809, 3.886], [10.598, 3.749, 10.189], [5.168, 3.089, 10.417], [7.729, 10.777, 8.362], [6.328, 5.829, 9.876], [2.373, 5.982, 3.545], [10.672, 5.061, 2.339], [1.601, 1.033, 5.35], [6.555, 8.13, 0.875], [9.12, 9.669, 2.027], [8.863, 8.032, 10.074], [0.88, 7.266, 6.091], [1.782, 2.266, 8.035], [6.45, 9.834, 3.314], [4.58, 0.641, 8.627], [1.782, 10.089, 7.873]], "Ca": [[10.107, 9.937, 5.559], [3.923, 9.095, 5.722], [9.958, 2.067, 2.82], [7.765, 7.222, 4.498], [3.998, 3.151, 6.193], [1.407, 8.602, 0.458], [4.239, 8.391, 9.494], [6.848, 0.988, 5.826], [1.699, 10.728, 2.709], [7.26, 1.391, 0.847], [5.23, 3.442, 2.939], [9.268, 5.53, 7.768], [2.564, 1.728, 0.159], [2.665, 5.448, 0.698], [7.733, 4.742, 1.795], [3.446, 5.017, 8.523], [7.901, 4.087, 5.097], [10.178, 0.333, 9.988], [9.775, 2.147, 7.211]], "N": [[5.724, 6.48, 0.707], [6.159, 4.099, 9.207], [3.811, 7.055, 3.667], [1.102, 0.828, 7.085], [6.209, 5.556, 3.684], [1.108, 6.444, 2.28], [4.879, 1.2, 10.382]], "O": [[1.62, 8.819, 6.542], [3.547, 2.003, 8.091], [7.621, 5.982, 6.451], [1.836, 3.827, 7.181], [7.915, 6.626, 9.63], [1.633, 5.848, 5.221], [0.486, 3.954, 3.566], [0.357, 6.655, 7.625], [8.06, 1.408, 9.37], [0.908, 5.02, 9.907], [4.713, 5.246, 6.356], [9.279, 0.381, 1.268], [6.075, 0.169, 7.822], [10.727, 9.028, 2.357], [10.1, 4.027, 6.037], [8.296, 8.497, 0.915], [10.522, 7.585, 10.212], [7.606, 2.814, 6.944], [1.173, 1.969, 1.858], [8.669, 0.114, 6.857], [3.538, 1.777, 2.687], [5.701, 0.218, 2.262], [9.222, 3.724, 9.075], [6.215, 8.254, 2.64], [5.517, 10.319, 4.67], [9.343, 6.183, 2.928], [2.078, 2.709, 4.909], [0.719, 2.305, 9.541], [3.041, 4.445, 2.844], [5.235, 2.128, 4.765], [1.145, 9.982, 9.496], [5.636, 7.583, 5.845], [3.58, 10.049, 8.071], [2.478, 7.077, 9.813], [8.582, 9.524, 9.222], [5.329, 6.68, 8.617], [3.542, 3.783, 10.461], [5.699, 9.374, 0.044], [8.202, 9.74, 3.577], [3.074, 10.124, 1.001], [2.96, 0.091, 4.666], [0.228, 0.634, 4.323], [7.956, 2.93, 3.175], [6.19, 3.295, 0.998], [10.008, 4.041, 1.035], [10.45, 7.753, 4.905]]}}, "structure_relaxed_by_dft": {"cubic_cell_side_angstrom": 10.818, "positions_angstrom": {"Al": [[4.733, 10.654, 0.771], [5.278, 6.668, 2.514], [0.938, 4.132, 5.493], [7.548, 3.053, 8.684], [10.644, 7.423, 3.133], [2.1, 2.918, 3.049], [6.014, 6.334, 7.044], [4.925, 6.219, 4.852], [0.831, 6.638, 9.281], [4.445, 0.796, 3.886], [10.575, 3.744, 10.176], [5.152, 3.086, 10.406], [7.708, 10.766, 8.352], [6.321, 5.821, 9.858], [2.372, 5.972, 3.531], [10.657, 5.049, 2.332], [1.597, 1.028, 5.347], [6.563, 8.111, 0.875], [9.119, 9.665, 2.025], [8.854, 8.019, 10.056], [0.886, 7.251, 6.078], [1.77, 2.269, 8.031], [6.443, 9.814, 3.318], [4.576, 0.643, 8.617], [1.776, 10.078, 7.875]], "Ca": [[10.091, 9.928, 5.562], [3.933, 9.098, 5.748], [9.945, 2.067, 2.809], [7.752, 7.219, 4.488], [3.994, 3.148, 6.199], [1.408, 8.591, 0.462], [4.239, 8.385, 9.496], [6.85, 0.992, 5.801], [1.699, 10.727, 2.701], [7.252, 1.401, 0.878], [5.227, 3.421, 2.948], [9.265, 5.5, 7.734], [2.552, 1.709, 0.14], [2.658, 5.436, 0.692], [7.714, 4.741, 1.788], [3.426, 5.019, 8.512], [7.879, 4.089, 5.077], [10.152, 0.344, 9.967], [9.764, 2.156, 7.195]], "N": [[5.728, 6.465, 0.705], [6.144, 4.089, 9.198], [3.813, 7.044, 3.645], [1.092, 0.826, 7.081], [6.21, 5.537, 3.678], [1.106, 6.43, 2.265], [4.883, 1.198, 10.372]], "O": [[1.626, 8.802, 6.552], [3.532, 2.0, 8.099], [7.614, 5.985, 6.442], [1.826, 3.82, 7.165], [7.91, 6.608, 9.621], [1.638, 5.837, 5.208], [0.486, 3.941, 3.553], [0.364, 6.629, 7.606], [8.034, 1.408, 9.362], [0.901, 5.016, 9.903], [4.697, 5.25, 6.349], [9.276, 0.391, 1.264], [6.059, 0.178, 7.793], [10.725, 9.021, 2.348], [10.08, 4.023, 6.013], [8.303, 8.486, 0.916], [10.516, 7.587, 10.187], [7.593, 2.822, 6.929], [1.17, 1.97, 1.84], [8.664, 0.133, 6.857], [3.527, 1.762, 2.686], [5.685, 0.215, 2.272], [9.205, 3.715, 9.059], [6.22, 8.233, 2.639], [5.51, 10.302, 4.673], [9.33, 6.164, 2.932], [2.074, 2.699, 4.9], [0.706, 2.309, 9.524], [3.039, 4.431, 2.834], [5.217, 2.12, 4.775], [1.15, 9.999, 9.507], [5.632, 7.578, 5.827], [3.573, 10.038, 8.075], [2.482, 7.061, 9.787], [8.562, 9.509, 9.206], [5.32, 6.675, 8.609], [3.526, 3.772, 10.448], [5.708, 9.363, 0.051], [8.198, 9.733, 3.568], [3.079, 10.1, 0.996], [2.951, 0.08, 4.665], [0.222, 0.643, 4.317], [7.92, 2.893, 3.172], [6.171, 3.293, 1.004], [9.978, 4.028, 1.035], [10.454, 7.749, 4.89]]}}, "run_times": ["melt and quench on the learned potential PET-MAD-S 1.6 (with VASP's single points, to correct its pressure), 6 runs (97 to 104 atoms): 6,125 to 9,465 s each on 4 vCPUs (AMD EPYC).", "r²SCAN+rVV10 relaxation in VASP, 6 runs (97 to 104 atoms): 218 to 1,112 s each on 16 vCPUs (AMD EPYC, Intel Xeon).", "r²SCAN response to a field in VASP, 4 runs (97 to 104 atoms): 605 to 4,109 s each on 16 vCPUs (AMD EPYC, Intel Xeon).", "r²SCAN+rVV10 force constants in VASP, 4 runs (97 to 104 atoms): 380 to 732 s each on 16 vCPUs (AMD EPYC, Intel Xeon).", "r²SCAN+rVV10 elastic constants in VASP, 6 runs (97 to 104 atoms): 780 to 1,647 s each on 16 vCPUs (AMD EPYC, Intel Xeon).", "HSE06 levels in VASP, 4 runs (97 to 104 atoms): 136 to 318 s each on 16 vCPUs (AMD EPYC, Intel Xeon).", "r²SCAN optical spectrum in VASP, 4 runs (97 to 104 atoms): 473 to 1,105 s each on 16 vCPUs (AMD EPYC, Intel Xeon)."]}